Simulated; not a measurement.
{"formula": "Ti2ZnIn", "space_group": "I4/mmm", "property": "Bader charges", "method": {"name": "r²SCAN, with Bader's analysis of the density", "program": "our DFT code", "known_error": "In our tests on over 100 crystals, our DFT code's and VASP's mean charges of an element differed by 0.01 e in the median, and by about 0.3 e at most, in perchlorates, where our DFT code's match a calculation with all the electrons."}, "notes": ["A Bader charge is not an oxidation state: in a salt it's usually smaller, and in an alloy it also counts how the atoms share the space.", "Our own script averages the atoms' charges, and gives any maximum of the density on a bond between two like atoms of a non-metal or metalloid to those atoms.", "Electrons between the atoms, as in an electride, count as an atom's unless the density has a maximum there.", "The remaining notes are on the crystal's structure and ground state.", "r²SCAN can give a metal moments that are too large, or that the real one lacks, and can choose the wrong order."], "structure": {"cell": {"a": 4.033, "c": 8.524}, "sites": [["Ti", "4d", 0, 0.5, 0.25], ["Zn", "2a", 0, 0, 0], ["In", "2b", 0, 0, 0.5]], "relaxed_in": "r²SCAN", "starting_structure": "a calculated one from the Alexandria database"}, "values": {"mean_charges_e": {"Ti": 0.92, "Zn": -0.86, "In": -0.99}, "mean_basin_volumes_Å3": {"Ti": 13.2, "Zn": 19.0, "In": 23.9}}, "ground_state": {"method": "r²SCAN", "program": "our DFT code", "energy_above_hull_meV_per_atom": 0, "magnetic_order": "antiferromagnetic"}, "run_times": {"this_property": ["Our DFT code, r²SCAN single point with Bader charges (8 atoms, 576 k-points, spin-polarised): 87 s on 4 vCPUs (Intel Xeon)."]}}